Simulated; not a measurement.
{"formula": "Ba3Au2", "space_group": "R-3", "property": "surface energy and work function", "of": {"face": "(1 0 -1 1)", "termination": "BaAu, with Ba at 0.61 Å beneath it as cut"}, "method": {"name": "r²SCAN on a slab", "program": "dft", "known_error": "In our r²SCAN tests on four faces of Fe and Ni, work functions were 0.25 to 1.0 eV too low, and Fe's mean surface energy matched measurement; other magnets' are untested."}, "notes": ["The slab was started in the crystal's magnetic order, and no other was tried at the face.", "The surface stress is rough: in our test on one face of a metal, it went from 0.8 to 1.9 N/m with the mesh and the thickness.", "The cut breaks 11.1 Ba–Au (3.37 to 3.69 Å), 5.6 Ba–Ba (4.00 to 4.20 Å) and 1.4 Au–Au (3.54 Å) bonds per nm², for the two new faces together.", "The slab is bare and stoichiometric. A learned potential (PET-OMat) chose its cut and starting positions, from which r²SCAN relaxed it. A reconstruction may have been missed, and no other thickness was tried.", "The values leave out spin–orbit coupling."], "caution": "Some of these results are doubtful; see the notes after them.", "structure": {"cell": {"a": 10.064, "c": 19.551}, "sites": [["Ba", "3a", 0, 0, 0], ["Ba", "6c", 0, 0, 0.1972], ["Ba", "18f", 0.0059, 0.2634, 0.5918], ["Au", "18f", 0.0217, 0.6168, 0.5715]], "relaxed_in": "r²SCAN", "starting_structure": "a calculated one from the Materials Project", "slab": {"atoms": 30, "thickness_A": 15.9, "surface_cell": {"a": 8.73, "b": 8.73, "gamma": 109.6}}}, "values": {"surface_energy_J_per_m2": 0.38, "work_function_eV": 2.47, "tensile_surface_stress_averaged_over_directions_N_per_m": 0.0, "outer_atoms_move_out_from_slab_middle_A": {"Ba": -0.1, "Au": -0.3}}, "ground_state": {"method": "r²SCAN", "program": "dft", "energy_above_hull_meV_per_atom": 0, "magnetic_order": "ferromagnetic", "kind_of_order_is_decided_in_this_method": false}, "notes_on_the_results": {"notes": ["The atoms of so soft a crystal can stay where the learned potential left them, with forces under the limit, so the outer atoms' moves are unsure.", "The remaining notes are on the crystal's structure and ground state.", "The magnetic order is undecided, since the lowest states are too close to rank with confidence. DFT often gives a metal weak moments that the real one lacks, so this one's may not be real.", "The moments vanish in a run with spin–orbit coupling, so the magnetic order that is given may exist only without it."]}, "run_times": {"this_property": ["The learned potential PET-OMat, first guess at the structure, which DFT may not use (15 atoms): 9 s on 4 vCPUs (AMD EPYC).", "The learned potential PET-OMat, screening and relaxations of candidate slabs, 3 runs (at most 96 atoms): from 42 s (1 face) to 6.0 min (15 faces) on 16 vCPUs, summing to 7.5 min.", "r²SCAN relaxation in a fixed cell, 3 runs (spin-polarised, cell with vacuum, 4 steps): from 3.2 min (30 atoms, 16 k-points) to 8.7 min (60 atoms, 8 k-points) on 16 vCPUs (AMD EPYC), summing to 16 min.", "r²SCAN relaxation in a fixed cell (60 atoms, 12 k-points, spin-polarised, cell with vacuum, 5 steps): 13 min on 32 vCPUs (AMD EPYC).", "r²SCAN single point, 7 runs (spin-polarised): from 4.8 min (15 atoms, 360 k-points) to 15 min (60 atoms, 18 k-points, cell with vacuum) on 16 vCPUs (AMD EPYC), summing to 50 min.", "r²SCAN single point (60 atoms, 24 k-points, spin-polarised, cell with vacuum): 13 min on 32 vCPUs (AMD EPYC).", "Together these used 34 vCPU-hours.", "These runs were for 4 cuts of its faces together."]}}